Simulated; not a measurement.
{"property": "capture of carriers at a defect's level", "host": "Hf₀.₅Zr₀.₅O₂ in hafnia's polar orthorhombic form, with Hf and Zr in alternate (001) planes", "formula": "HfZrO4", "space_group": "Pc", "defect": "N on a site of O next to N on a site of O", "symbol": "N_O–N_O", "level": "(0/-1)", "lies_on": "site 2 of O's 4 kinds (2 Hf and 1 Zr at a mean 2.11 Å in the crystal) and site 3 of O's 4 kinds (2 Hf and 2 Zr at a mean 2.19 Å in the crystal)", "method": "Every value is calculated by DFT, and not measured, in our plane-wave PAW DFT code. Each is under its method's name: the screened hybrid HSE06; DD-r²SCAN, which is r²SCAN with a share of 1/ε∞ = 0.205 of unscreened exact exchange; the middle-range hybrid HISS; or plain r²SCAN, whose gap is too narrow. The cell has 144 sites, on r²SCAN's lattice, with one mean-value k-point and smooth cutoffs centred on 510 eV (HSE06 and HISS) and 540 eV (DD-r²SCAN and r²SCAN). Each charge's start came from a search of many sites, shapes and spins in r²SCAN and HSE06, on an earlier build. HSE06 relaxed those starts. To find two states that a downhill path joins, one charge's structure is then given the other charge and relaxed. Each method relaxed both states at those spins, and followed each along the line through the minima, with closed shells kept unpolarised. Lower electronic states were searched for at both minima's structures, and not at the other points. The points take a looser SCF tolerance than the default, which moved a test's energy by under 0.2 meV. Where the carrier leaves its orbital on the defect, the difference of the two curves is extended as a straight line. Levels have Kumagai and Oba's correction (Phys. Rev. B 89, 195205), and count from that method's own band edges. The ions beyond the cell are added, as a second vibration that a point charge displaces, to the relaxation energies, Huang–Rhys factors, light, barriers and cross-sections. Cross-sections follow Alkauskas, Yan and Van de Walle (Phys. Rev. B 90, 075202), on each method's anharmonic curves. All take HSE06's electron–phonon coupling with the bands within 26 meV of the edge, uncorrected for the cell's charge, and a point charge's Sommerfeld factor at HSE06's harmonic mean mass. That analysis is by our own code. There is no spin–orbit coupling, dispersion term, vibrational entropy or narrowing of the gap by vibrations.", "lab_check": {"result": "This kind missed most of the marks that were set before it was compared with measurements. Only its levels passed. The figures are HSE06's, mostly for Si, Ge and GaN, and no gate oxide or silicon nitride was checked.", "levels": "Passed in HSE06 and DD-r²SCAN, and missed in the other two. 55 of 57 were found, and missed by 0.13 eV on average (10% of the gap), and by up to 0.67. DD-r²SCAN's missed by 0.13, HISS's by 0.18 and r²SCAN's by 0.28. Differences within a host missed by 0.14 eV, which is 90% of their mean size, though those over 0.2 eV had the right sign in 93% of pairs. The only three in oxides (Ga₂O₃ and ZnO) were all about 0.4 eV too shallow (34 to 71% of their depth). HSE06's gaps of GaN and AlN are 8% too narrow, and the other hybrids' 5 to 16% too wide. Oxides' gaps may be further off.", "relaxation_energies": "Missed. 20 were too large by 0.17 eV on average (53% of the measured mean), as an offset and not a factor, and the other hybrids' were larger still. In GaN about 0.07 eV of that comes from how the measured ones are defined. Changes within a host were good to 28%, and those over 0.1 eV had the right sign in 96% of pairs. Ten phonon energies were 37% too low, largely as they leave out the ions beyond the cell.", "light": "Missed. All 16 energies were too low, by 0.45 eV on average (17%; DD-r²SCAN's missed by 12% and HISS's by 11%) and by up to 1.3 in ZnO, though changes over 0.2 eV within a host all had the right sign. Ten widths in GaN were within 11% on average, but their order was unreliable.", "cross_sections": "Missed badly. 30 of 44 got a value. The 16 that release under three times their relaxation energy were off by a median factor of 10, and by up to 10⁵. The other 14 were off by a median factor of about 6,000, and by up to 10¹⁰ or more, nearly all too low, as were all 7 at attractive centres.", "barriers": "Missed. The cross-sections' own had a value for only 11, which missed by 0.02 eV on average, or as much as their size. Of the 16 classical barriers on the curves, 8 were under 0.1 eV, and the rest were 0.12 to 2.3 eV. So a high barrier or a small cross-section here doesn't show that the real capture is slow."}, "known_error": "A random sample, of 69 levels of 25 defects, was repeated in HSE06 in a cell about twice as large, at one k-point. In gaps over 2 eV the levels moved by 0.3% of the gap on average, the relaxation energies by 1.5% of their mean and the barriers by 5% of theirs. In narrower gaps those were 1.3%, 7% and 27%, the last mostly in a few cases. Cross-sections typically moved under twofold, but at worst by over 10⁵ (in Ge). By the later, fuller set of those repeats, about one in nine distances between the minima, and one in seven Huang–Rhys factors, moved by 10% or more. Searching 26 crossings in all coordinates changed their barriers by about 20% of their mean, and lowered 5 by over 0.1 eV. In a small cell, VASP's HSE06 repeated 172 sums of the two relaxation energies to 0.3% of their mean in the wider gaps, and to 0.5% in the narrower. In one more it ended in another electronic state, and was 55% higher. A barrier that rests on an extended curve is rough. Searching 61 defects again, with three times the random moves, found a lower state at 7 of their 183 stable charges (4%).", "definitions": "Q is the mass-weighted distance along the straight line from the higher charge's minimum (x = 0) to the lower's (x = 1). A charge's relaxation energy is its energy at the other's structure above its own minimum. Its phonon energy is from the cell's curvature along Q about that minimum, and its Huang–Rhys factor counts the phonons in its relaxation. A barrier on the curves is the least classical energy at which the two states meet, with the carrier at its band's edge. Tunnelling or a crossing off the line can make a real activation energy far lower, and a repulsive centre's field adds to it. Marcus's is (released − λ)²/4λ, for the mean relaxation energy λ, where the two are within twofold. A capture is inverted if it releases more than the final charge's relaxation energy. Light's energies are vertical ones, between the level and that band's edge. They're given where they lie in the gap and both charges keep the carrier on the defect, and don't show that it glows. A width is at half height, for a Gaussian. It takes one vibration along the line for all those in the cell, and so is narrower than they would give wherever soft and stiff ones both take part. A cross-section is for direct capture by many phonons alone, into one final structure, and is the coefficient over √(3kT/m), with the density-of-states mass. It leaves out capture through excited or hydrogen-like states, other vibrations, Auger capture and light, so a real one can be far larger. The carrier is taken to be in its band, though many oxides trap holes by themselves. A host's atom between the sites, with an empty site beside it, has sometimes just swung aside by about 1 Å, with its bonds whole. A small v is a vacancy.", "notes_with_values_in_HSE06_unless_they_name_another_method": ["In this host HSE06 traps a hole with no defect, about 0.35 eV from its band's edge. So a defect binds one only by as much as its level is deeper than that.", "Some of these results are doubtful; see the notes after them."], "band_gap_eV": {"HSE06": 5.62, "DD-r²SCAN": 6.33, "HISS": 6.49, "r²SCAN": 4.47}, "level_above_valence_band_eV": {"HSE06": 3.04, "DD-r²SCAN": 3.14, "HISS": 3.48, "r²SCAN": 2.07}, "distance_between_the_minima_u½Å": {"HSE06": 6.15, "DD-r²SCAN": 6.16, "HISS": 6.27, "r²SCAN": 5.97}, "longest_move_of_an_atom_Å": {"HSE06": 0.81, "DD-r²SCAN": 0.81, "HISS": 0.83, "r²SCAN": 0.78}, "part_of_each_relaxation_energy_from_ions_beyond_the_cell_eV": 0.29, "states": [{"charge": 0, "net_spin_μB": 0, "structure_in_HSE06": "One N lies 0.58 Å from a 3-fold site of O, with 1 N at 1.51 Å, 1 Zr at 2.16 Å, 2 Hf at 2.18 to 2.32 Å and 2 O at 2.51 to 2.66 Å. One N lies 0.84 Å from a 4-fold site of O, with 1 N at 1.51 Å, 1 Zr at 2.06 Å, 2 Hf at 2.23 to 2.25 Å and 3 O at 2.44 to 2.62 Å. Those two atoms are 1.51 Å apart.", "relaxation_energy_eV": {"HSE06": 2.76, "DD-r²SCAN": 2.71, "HISS": 3.04, "r²SCAN": 2.2}, "phonon_energy_meV": {"HSE06": 65, "DD-r²SCAN": 63, "HISS": 68, "r²SCAN": 60}, "Huang_Rhys_factor": {"HSE06": 42.0, "DD-r²SCAN": 42.0, "HISS": 44.0, "r²SCAN": 36.0}}, {"charge": -1, "net_spin_μB": 1, "structure_in_HSE06": "One N lies on a 3-fold site of O, with 2 Hf at 2.10 to 2.18 Å, 1 Zr at 2.20 Å and 2 O at 2.59 to 2.69 Å. One N lies on a 4-fold site of O, with 2 Zr at 2.08 to 2.20 Å, 2 Hf at 2.11 to 2.18 Å and 3 O at 2.58 to 2.63 Å. Those two atoms are 2.83 Å apart.", "relaxation_is_a_rough_one_from_an_extended_curve_in": "HSE06, DD-r²SCAN, HISS and r²SCAN", "relaxation_energy_eV": {"HSE06": 3.7, "DD-r²SCAN": 3.99, "HISS": 4.28, "r²SCAN": 3.52}, "phonon_energy_meV": {"HSE06": 37, "DD-r²SCAN": 38, "HISS": 40, "r²SCAN": 36}, "Huang_Rhys_factor": {"HSE06": 96.0, "DD-r²SCAN": 100.0, "HISS": 100.0, "r²SCAN": 94.0}}], "electron_capture": {"reaction": "N_O–N_O(0) + e⁻ → N_O–N_O(-1)", "centre": "neutral", "energy_released_eV": {"HSE06": 2.58, "DD-r²SCAN": 3.19, "HISS": 3.02, "r²SCAN": 2.4}, "barrier_rests_on_an_extended_curve_in": "HSE06, DD-r²SCAN, HISS and r²SCAN", "barrier_on_the_curves_eV": {"DD-r²SCAN": 0.09}, "Marcus's_barrier_eV": {"HSE06": 0.03, "DD-r²SCAN": 0.0, "HISS": 0.03, "r²SCAN": 0.02}, "absorbed_light_that_frees_the_carrier_eV": {"HSE06": 5.34, "DD-r²SCAN": 5.9, "HISS": 6.06}, "direct_multiphonon_cross_section_at_300_K_cm²": {"HSE06": 3.6e-17, "DD-r²SCAN": 1.1e-15, "HISS": 1.8e-17, "r²SCAN": 3.6e-17}, "its_range_among_the_hybrids_in_decades": 1.8, "in_HSE06": {"coupling_eV_per_u½Å": 0.015, "coupling_taken_at": "N_O–N_O(-1)", "Sommerfeld_factor_at_300_K": 1.0, "coefficient_at_300_K_cm³_per_s": 3.1e-10, "cross_section_cm²": {"150 K": 5.3e-18, "450 K": 1.3e-16}, "its_activation_energy_near_300_K_eV": 0.09}}, "hole_capture": {"reaction": "N_O–N_O(-1) + h⁺ → N_O–N_O(0)", "centre": "attractive", "energy_released_eV": {"HSE06": 3.04, "DD-r²SCAN": 3.14, "HISS": 3.48, "r²SCAN": 2.07}, "barrier_on_the_curves_eV": {"HSE06": 0.04, "r²SCAN": 0.01}, "Marcus's_barrier_eV": {"HSE06": 0.0, "DD-r²SCAN": 0.0, "HISS": 0.0, "r²SCAN": 0.05}, "emitted_light_eV": {"HSE06": 0.28, "DD-r²SCAN": 0.43, "HISS": 0.44}, "no_cross_section": "No usable electron–phonon coupling was obtained."}, "agreement_between_methods": {"the_level_lies": {"in the gap's upper half": "HSE06 and HISS", "in the gap's lower half": "DD-r²SCAN and r²SCAN"}, "the_lower_barrier_on_the_curves_is": {"the hole's": "HSE06, HISS and r²SCAN", "neither, within 0.05 eV or both too high": "DD-r²SCAN"}, "the_electron's_capture_is": {"not inverted": "HSE06, DD-r²SCAN, HISS and r²SCAN"}, "the_hole's_capture_is": {"inverted": "HSE06, DD-r²SCAN and HISS", "not inverted": "r²SCAN"}, "range_of_λ_among_the_hybrids_as_percent_of_its_mean": 13}, "atoms_in_HSE06": {"orbital_that_takes_the_carrier": "By Löwdin's projections at x = 0.43 and one k-point, which can make like atoms differ, it has 41% on N1 (mostly p), 28% on N2 (mostly p) and 5% on Hf1 (mostly d), and 1% on the half of the atoms that is furthest from the defect.", "bonds_and_near_distances_that_change_most_Å_from_0_to_-1": ["N1–N2 1.509 → 2.833", "Zr2–N2 3.195 → 2.198", "Hf3–N1 3.050 → 3.533", "O4–Hf5 2.413 → 2.217", "Hf4–N1 2.319 → 2.176", "Hf3–N2 2.247 → 2.108"], "columns": "atom | place at x = 0, in Å from the defect's middle | move to x = 1, in Å | moments at x = 0 and 1, in μB | Bader charges likewise", "nearest_atoms": ["N1 | -0.54 -0.51 0.15 | -0.43 -0.40 -0.12 | 0.00 0.70 | -1.20 -1.31", "N2 | 0.54 0.51 -0.15 | 0.44 0.57 -0.38 | 0.00 0.06 | -1.18 -1.73", "Zr1 | -0.42 0.10 -1.93 | 0.05 0.05 0.12 | 0.00 0.01 | 2.57 2.64", "Hf1 | -0.01 -2.54 0.75 | -0.03 -0.10 0.01 | 0.00 0.03 | 2.73 2.73", "Hf2 | 2.50 0.04 0.80 | 0.02 0.10 -0.09 | 0.00 0.01 | 2.74 2.74", "Hf3 | -0.14 2.45 0.78 | 0.08 -0.01 -0.06 | 0.00 0.00 | 2.74 2.72", "Hf4 | -2.67 0.18 0.73 | -0.05 -0.03 0.02 | 0.00 0.02 | 2.73 2.74", "O1 | 1.21 1.15 2.12 | -0.03 -0.04 -0.06 | 0.00 0.00 | -1.37 -1.38", "O2 | -1.74 1.59 -0.53 | 0.04 -0.07 0.01 | 0.00 0.00 | -1.37 -1.38", "O3 | 1.81 -1.76 0.11 | -0.11 0.12 -0.04 | 0.00 0.01 | -1.36 -1.38", "O4 | 3.43 1.39 -0.54 | 0.22 0.12 0.01 | 0.00 0.00 | -1.39 -1.39", "O5 | -3.50 -1.53 0.02 | -0.08 -0.02 0.00 | 0.00 0.04 | -1.39 -1.37", "Zr2 | 2.29 2.57 -1.84 | -0.10 -0.14 0.08 | 0.00 0.01 | 2.71 2.70", "Hf5 | 5.16 2.46 0.75 | 0.04 0.00 -0.02 | 0.00 0.00 | 2.78 2.78"]}, "curves_in_HSE06": {"columns": "x | Q in u½Å | the cell's energy in eV above its own minimum, of N_O–N_O(0) | of N_O–N_O(-1). Brackets mark a point that the curve leaves out, as one charge's electrons are changing their state there or before it, and a dash one that wasn't obtained.", "points": ["-0.28 | -1.75 | 2.682 | (5.311)", "-0.23 | -1.41 | 1.460 | (4.088)", "-0.17 | -1.01 | 0.626 | (3.253)", "-0.12 | -0.77 | 0.318 | (2.944)", "0.00 | 0.00 | 0.000 | (2.609)", "0.14 | 0.88 | 0.219 | (2.412)", "0.29 | 1.76 | 0.649 | 1.816", "0.43 | 2.63 | 1.111 | 1.200", "0.57 | 3.51 | 1.529 | 0.718", "0.71 | 4.39 | 1.880 | 0.355", "0.86 | 5.27 | 2.179 | 0.102", "1.00 | 6.15 | 2.475 | 0.000", "1.17 | 7.22 | 2.977 | 0.218", "1.28 | 7.87 | 3.480 | 0.645", "1.39 | 8.55 | 4.311 | 1.454", "1.49 | 9.17 | 5.505 | 2.663"]}, "host_crystal": {"primitive_cell_Å": ["0.0000 5.0511 0.0000", "-0.0077 0.0000 5.0781", "5.2654 0.0000 -0.0080"], "supercell_matrix": [[-2, 1, -1], [1, -2, -1], [-1, -2, 1]], "nearest_image_Å": 12.5, "means_over_directions_in_r²SCAN": {"optical_permittivity": 4.88, "static_permittivity": 23.6, "mean_longitudinal_optical_phonon_meV": 83}, "masses_of_one_band_and_valley_in_HSE06": {"electron": {"density_of_states": 1.8, "harmonic_mean": 1.8}, "hole": {"density_of_states": 2.5, "harmonic_mean": 1.7}}}, "notes_on_the_results": {"notes_with_values_in_HSE06_unless_they_name_another_method": ["This N_O–N_O(0) lies 0.24 eV above the lowest that was found at that charge, which lies on site 1 of O's 4 kinds (1 Hf and 2 Zr at a mean 2.11 Å in the crystal) and site 2 of O's 4 kinds (2 Hf and 1 Zr at a mean 2.11 Å in the crystal). The level between the two charges' lowest states, which needs a change of site, is at 3.29 eV from the valence band's edge.", "N_O–N_O(0) is never the lowest charge (a negative U), by at least 0.10 eV: +1 and -2 are equal at 2.74 eV from the valence band's edge, though their lowest states and its own aren't all on one kind of site.", "At the other charge's structure N_O–N_O(0) has a lower electronic state than the one whose values are given: by 0.28 eV in HSE06 (net spin 0 μB), 0.47 eV in DD-r²SCAN (net spin 0 μB), 0.55 eV in HISS (net spin 0 μB) and 0.20 eV in r²SCAN (net spin 0 μB).", "N_O–N_O(-1) is never the lowest charge (a negative U), by at least 0.64 eV: +1 and -2 are equal at 2.74 eV from the valence band's edge, though their lowest states and its own aren't all on one kind of site.", "In HSE06, DD-r²SCAN, HISS and r²SCAN the carrier changes its orbital on the defect between the minima. The curves keep to one orbital, so barriers beyond that change are less sure.", "In HSE06, DD-r²SCAN, HISS and r²SCAN an atom moves by over 0.6 Å, so one straight vibration describes the change only roughly."]}, "run_times": ["HSE06 relaxation and search for lower electronic states in our DFT code, 4 runs (144 atoms): 28 to 35 s each on one H100.", "HSE06 in our DFT code: both charges' relaxations, the points of both curves, and the searches for lower electronic states (144 atoms): 385 s on one H100.", "HSE06 relaxation of the perfect supercell, and band edges in the primitive cell, in our DFT code (144 atoms): 24 s on one H200.", "HSE06 electron–phonon couplings with the band edges in our DFT code (144 atoms): 101 s on one H100.", "DD-r²SCAN in our DFT code: both charges' relaxations, the points of both curves, and the searches for lower electronic states (144 atoms): 450 s on one H100.", "DD-r²SCAN relaxation of the perfect supercell, and band edges in the primitive cell, in our DFT code (144 atoms): 24 s on one H200.", "HISS in our DFT code: both charges' relaxations, the points of both curves, and the searches for lower electronic states (144 atoms): 372 s on one H100.", "HISS relaxation of the perfect supercell, and band edges in the primitive cell, in our DFT code (144 atoms): 34 s on one H200.", "r²SCAN in our DFT code: both charges' relaxations, the points of both curves, and the searches for lower electronic states (144 atoms): 1,866 s on 32 vCPUs (AMD EPYC 9755).", "r²SCAN relaxation of the perfect supercell, and band edges in the primitive cell, in our DFT code (144 atoms): 17 s on 32 vCPUs (AMD EPYC)."]}